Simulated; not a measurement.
{"molecule": "CoCp(CO)(thf)", "what": "How carbonyl(cyclopentadienyl)(tetrahydrofuran)cobalt ionises, takes up an electron and breaks into ions, in the gas", "formula": "C10H13CoO2", "ligands": {"Cp": "cyclopentadienyl", "CO": "carbonyl", "thf": "tetrahydrofuran"}, "about": "Each species is calculated as one molecule in vacuum, in its lowest form found. Molecules are chosen to fill series, and some have never been made.", "series": ["The ions of MCp(CO)(thf), in the gas", "The ions of CoCp(CO)L (L neutral), in the gas", "Ions by the loss of Cp from MCp(CO)(thf), in the gas", "Ions by the loss of Cp from CoCp(CO)L (L neutral), in the gas", "Ions by the loss of CO from MCp(CO)(thf), in the gas", "Ions by the loss of CO from CoCp(CO)L (L neutral), in the gas", "Ions by the loss of thf from MCp(CO)(thf), in the gas", "Ions by the loss of L from CoCp(CO)L (L neutral), in the gas"], "method": {"program": "PySCF 2.15.1, with density fitting. Our own code converges most of its orbitals, by direct minimisation, moves the atoms, and does some of its sums in a faster order.", "structures": "Relaxed in ωB97X-D3(BJ) and def2-TZVP (def2-SVP on C and H past 12 atoms), with core potentials beyond Kr, and with diffuse s and p functions for an anion. Differences of its forces gave the harmonic vibrations. Hirshfeld's charges and spins rest on spherical, spin-restricted Hartree–Fock atoms in their ground configurations, with fractional fillings.", "search": "A neutral's shapes, conformers and spins were searched with the learned potential OrbMol-v2, and then with DFT. Each ion was relaxed in its likely spins, first in def2-SVP, from the neutral's structure, from forms that the potential proposed and, with up to 8 atoms, from stretched and bent ones. It's the lowest form that any start reached, even if its bonds changed. Other isomers weren't searched for, and may lie lower.", "energies": "Differences of single points on those structures, with all electrons and scalar relativity (X2C), in x2c-TZVPPall with diffuse s, p and d functions (on H, x2c-TZVPall with a diffuse s). Each electronic state is the lowest found in ωB97X-D3(BJ), and the other methods start from it. Open shells are unrestricted, and so is a singlet where that was found to lower it. The main method is ωB97M-V, whose VV10 term is added after convergence, and B2GP-PLYP is a double hybrid. Each species has the spin that is lowest in ωB97M-V, unless all three other functionals put another lower. PBE0, and r²SCAN more so, tend to spread a hole or an extra electron too widely, which makes such ions too stable. An anion counts only if it holds its electron, in ωB97M-V and at its own structure, since the energy of one that doesn't depends on the basis.", "shared_terms": "Every method's value includes the same spin–orbit shift, from two-component X2C with Boettger's screening, in a split-valence basis, with 30% exact and 70% non-collinear Slater exchange, whose spin part is scaled where a transition metal's spin would otherwise change. In tests that scaling itself lowered a state by up to 0.14 eV (2% of an ionisation energy), and which states had it isn't recorded. The shift can also miss much of a degenerate level's lowering, which matters most in small radicals of heavy metals. Adiabatic values and thresholds are for 0 K, with the same unscaled zero-point energies. Vertical ones have none. An affinity is positive where the anion lies below the neutral.", "neutrals_whose_search_was_refined_in_PBE0-D3(BJ)_in_dft": ["CoCp(CO)(thf)", "Cp", "CoCp(thf)", "CO", "CoCp(CO)", "THF"]}, "checks_against_measurements": ["On 24 measured vertical ionisation energies of transition metals' compounds (d⁰ and d¹⁰ halides and oxides, metallocenes and two carbonyls), ωB97M-V is off by a mean of 0.22 eV (2.3%), which passes the limit of 5% that was set beforehand, as do its trends. It had no case like this one, so this counts as unchecked.", "On 23 measured adiabatic ionisation energies of transition metals' compounds (small oxides, carbonyls, Cp compounds and three monofluorides), ωB97M-V is off by a mean of 0.22 eV (2.9%), which passes the limit of 5% that was set beforehand, as do its trends. It had no case like this one, so this counts as unchecked.", "On 36 measured adiabatic electron affinities of transition metals' compounds (mostly oxides and carbonyls, with only two halides), ωB97M-V is off by a mean of 0.20 eV (9.8%), which passes the limit of 12% that was set beforehand, as do its trends. It had no case like this one, so this counts as unchecked.", "On 14 measured vertical detachment energies (two thirds of them of metal halides' closed-shell anions), ωB97M-V is off by a mean of 0.13 eV (2.7%), but that is too few to judge. It gave no value for 1 more. Its mean signed error is -2.0%, and its largest is 0.22 eV. Its differences between related molecules are 17% off, and 5 of the 5 that are clearly not zero have the right sign. The other methods' mean errors are PBE0-D3(BJ) 11.1% on 14, r²SCAN-D4 15.0% on 14, B2GP-PLYP-D3(BJ) 5.4% on 14, CCSD(T) 1.2% on 14.", "On 16 measured thresholds of dissociative ionisation (of halomethanes, three hydrides and three carbonyls), ωB97M-V is off by a mean of 0.25 eV (2.1%), which passes the limit of 3% that was set beforehand, as do its trends. It had no case like this one, so this counts as unchecked.", "Vertical affinities and the other thresholds have no check of their own."], "check_of_the_search": "120 of these molecules, of up to 25 atoms, were drawn at random and calculated again from other starts, with twice the search. Of 63 main-group ones, 59 kept their ionisation energies and adiabatic affinity within 0.05 eV (about 0.5% of an ionisation energy), and in 1 a value changed by over 0.2 eV or only one search found the ion. Of 57 with a transition metal, 54 kept their ionisation energies and adiabatic affinity within 0.05 eV (about 0.5% of an ionisation energy), and in none a value changed by over 0.2 eV or only one search found the ion.", "check_in_a_second_code": "Psi4 1.11 repeated ωB97M-V's single points for 56 small molecules drawn at random, from its own first guess and with no search for the electronic state. Of 99 adiabatic ionisation energies and affinities, 88 agree within 0.02 eV (about 0.2% of an ionisation energy, or 1% of an affinity), and 9 differ by over 0.1 eV. In 8 of those Psi4's total energies are the higher, as they would be if it stopped in a higher state. The median difference is 0.3 meV. ", "doubts": ["Some of these results are doubtful; see the notes after them."], "ionisation": {"vertical_ionisation_energy": {"eV": {"ωB97M-V": 6.31, "PBE0-D3(BJ)": 6.35, "r²SCAN-D4": 6.21, "B2GP-PLYP-D3(BJ)": 6.2}, "agreement": "They agree on its sign, and span 0.15 eV (2% of ωB97M-V's).", "of_which_eV": {"spin–orbit": -0.01}}, "adiabatic_ionisation_energy": {"eV": {"ωB97M-V": 5.77, "PBE0-D3(BJ)": 5.86, "r²SCAN-D4": 5.7, "B2GP-PLYP-D3(BJ)": 5.52}, "agreement": "They agree on its sign, and span 0.34 eV (6% of ωB97M-V's).", "of_which_eV": {"zero-point": 0.09, "spin–orbit": 0.0}}, "the_ion's_relaxation_from_the_neutral's_structure_in_ωB97M-V_eV": -0.64, "the_orbital_that_is_emptied_in_ωB97M-V": {"percent_on": {"Co 3d": 45, "C 2p": 43}, "rms_radius_Å": 1.8, "without_that_electron_it_is_a": "doublet"}}, "attachment": {"adiabatic_electron_affinity": {"the_ion_is": "loosely held pieces", "eV": {"ωB97M-V": 0.69, "PBE0-D3(BJ)": 0.72, "r²SCAN-D4": 0.95, "B2GP-PLYP-D3(BJ)": 0.85}, "agreement": "They agree on its sign, and span 0.26 eV (38% of ωB97M-V's).", "of_which_eV": {"zero-point": 0.05, "spin–orbit": 0.01}}, "anion's_vertical_detachment_energy": {"the_ion_is": "loosely held pieces", "eV": {"ωB97M-V": 1.6, "PBE0-D3(BJ)": 1.53, "r²SCAN-D4": 1.78, "B2GP-PLYP-D3(BJ)": 1.22}, "agreement": "They agree on its sign, and span 0.56 eV (35% of ωB97M-V's).", "of_which_eV": {"spin–orbit": 0.0}}, "the_extra_electron's_orbital_in_the_relaxed_anion_in_ωB97M-V": {"percent_on": {"Co 3d": 70, "Co 4s": 21}, "rms_radius_Å": 1.3, "without_that_electron_it_is_a": "triplet"}, "notes": ["At the neutral's structure, CoCp(CO)(thf)⁻ isn't bound in these calculations, so no vertical affinity is given.", "CoCp(CO)(thf)⁻ has 1 stretched or broken Co–O bond (4.44 Å). Without the long bond, its pieces are C6H5CoO (Hirshfeld charge -0.91) and C4H8O (Hirshfeld charge -0.09).", "A spectrum is unlikely to show the adiabatic value, since that form is so unlike the neutral, and a barrier may lie between them.", "With its dipole of 5.5 D in ωB97M-V, the neutral may hold an electron very weakly at its own structure, farther out than these bases reach."]}, "breaking": {"a_threshold_is": "The least energy that an electron has to bring, for two parts at rest in their lowest forms. An ion can appear later than that, since no barrier or rate of breaking is calculated, and attachment happens only at the molecule's resonances, which aren't calculated either. A negative threshold means that the step gives out energy. To break a bond into neutrals or an ion pair, an electron usually has to excite the molecule first, which can take several eV more than the energy given. Only the breaks that are listed were calculated, and another, such as one within a ligand or the loss of H2 or HX, may need less.", "breaks": [{"parts": [{"species": "Co(CO)(thf)", "name": "carbonyl(tetrahydrofuran)cobalt", "spins": {"Co(CO)(thf)": "doublet", "Co(CO)(thf)⁺": "triplet", "Co(CO)(thf)⁻": "triplet"}, "in_ωB97M-V_eV": {"adiabatic ionisation energy": 5.49, "adiabatic electron affinity, to Co(CO)(thf)⁻ (as loosely held pieces)": -0.37}, "notes": ["Co(CO)(thf)⁻ has 1 stretched or broken Co–O bond (5.65 Å). Without the long bond, its pieces are CCoO (Hirshfeld charge -0.89) and C4H8O (Hirshfeld charge -0.11).", "In the search's def2-SVP, the lowest form with the neutral's bonds is a triplet 0.1 eV higher, which may not be a minimum."]}, {"species": "Cp", "name": "cyclopentadienyl radical", "spins": {"Cp": "doublet", "Cp⁺": "triplet", "Cp⁻": "singlet"}, "in_ωB97M-V_eV": {"adiabatic ionisation energy": 8.32, "adiabatic electron affinity": 1.78}}], "thresholds": [{"bond dissociation energy at 0 K": "CoCp(CO)(thf) → Co(CO)(thf) + Cp", "eV": {"ωB97M-V": 3.05, "PBE0-D3(BJ)": 3.01, "r²SCAN-D4": 2.88, "B2GP-PLYP-D3(BJ)": 2.93}, "agreement": "They agree on its sign, and span 0.17 eV (6% of ωB97M-V's).", "of_which_eV": {"zero-point": -0.13, "spin–orbit": -0.01}}, {"dissociative ionisation": "e⁻ + CoCp(CO)(thf) → Co(CO)(thf)⁺ + Cp + 2 e⁻", "eV": {"ωB97M-V": 8.54, "PBE0-D3(BJ)": 8.57, "r²SCAN-D4": 8.86, "B2GP-PLYP-D3(BJ)": 7.93}, "agreement": "They agree on its sign, and span 0.93 eV (11% of ωB97M-V's).", "of_which_eV": {"zero-point": -0.13, "spin–orbit": -0.01}, "dissociation_energy_of_CoCp(CO)(thf)⁺_into_these_in_ωB97M-V_eV": 2.77}, {"dissociative ionisation": "e⁻ + CoCp(CO)(thf) → Co(CO)(thf) + Cp⁺ + 2 e⁻", "eV": {"ωB97M-V": 11.37, "PBE0-D3(BJ)": 11.25, "r²SCAN-D4": 11.08, "B2GP-PLYP-D3(BJ)": 11.11}, "agreement": "They agree on its sign, and span 0.29 eV (3% of ωB97M-V's).", "of_which_eV": {"zero-point": -0.05, "spin–orbit": -0.01}, "dissociation_energy_of_CoCp(CO)(thf)⁺_into_these_in_ωB97M-V_eV": 5.6}, {"dissociative attachment": "e⁻ + CoCp(CO)(thf) → Co(CO)(thf)⁻ (as loosely held pieces) + Cp", "eV": {"ωB97M-V": 3.43, "PBE0-D3(BJ)": 3.2, "r²SCAN-D4": 3.05, "B2GP-PLYP-D3(BJ)": 2.66}, "agreement": "They agree on its sign, and span 0.77 eV (22% of ωB97M-V's).", "of_which_eV": {"zero-point": -0.19, "spin–orbit": -0.01}, "dissociation_energy_of_CoCp(CO)(thf)⁻_into_these_in_ωB97M-V_eV": 4.12}, {"dissociative attachment": "e⁻ + CoCp(CO)(thf) → Co(CO)(thf) + Cp⁻", "eV": {"ωB97M-V": 1.27, "PBE0-D3(BJ)": 1.27, "r²SCAN-D4": 1.2, "B2GP-PLYP-D3(BJ)": 1.09}, "agreement": "They agree on its sign, and span 0.18 eV (14% of ωB97M-V's).", "of_which_eV": {"zero-point": -0.12, "spin–orbit": -0.01}, "dissociation_energy_of_CoCp(CO)(thf)⁻_into_these_in_ωB97M-V_eV": 1.96}, {"ion pair": "e⁻ + CoCp(CO)(thf) → Co(CO)(thf)⁺ + Cp⁻ + e⁻", "eV": {"ωB97M-V": 6.76, "PBE0-D3(BJ)": 6.84, "r²SCAN-D4": 7.18, "B2GP-PLYP-D3(BJ)": 6.1}, "agreement": "They agree on its sign, and span 1.08 eV (16% of ωB97M-V's).", "of_which_eV": {"zero-point": -0.13, "spin–orbit": -0.01}}]}, {"parts": [{"species": "CoCp(thf)", "name": "(cyclopentadienyl)(tetrahydrofuran)cobalt", "spins": {"CoCp(thf)": "triplet", "CoCp(thf)⁺": "quartet", "CoCp(thf)⁻": "quartet"}, "in_ωB97M-V_eV": {"adiabatic ionisation energy": 5.49, "adiabatic electron affinity, to CoCp(thf)⁻ (as loosely held pieces)": -0.27}, "notes": ["CoCp(thf)⁻ has 1 stretched or broken Co–O bond (4.81 Å). Without the long bond, its pieces are C5H5Co (Hirshfeld charge -0.87) and C4H8O (Hirshfeld charge -0.13).", "In the search's def2-SVP, the lowest form with the neutral's bonds is a doublet 0.3 eV higher, which may not be a minimum."]}, {"species": "CO", "name": "carbon monoxide", "spins": {"CO": "singlet", "CO⁺": "doublet"}, "in_ωB97M-V_eV": {"adiabatic ionisation energy": 14.21}, "notes": ["No form of CO⁻ was found that holds its electron and lies less than 1 eV above CO, in ωB97X-D3(BJ) and without zero-point energy."]}], "thresholds": [{"bond dissociation energy at 0 K": "CoCp(CO)(thf) → CoCp(thf) + CO", "eV": {"ωB97M-V": 1.19, "PBE0-D3(BJ)": 1.49, "r²SCAN-D4": 1.85, "B2GP-PLYP-D3(BJ)": 0.74}, "agreement": "They agree on its sign, and span 1.11 eV (93% of ωB97M-V's).", "of_which_eV": {"zero-point": -0.08, "spin–orbit": 0.0}}, {"dissociative ionisation": "e⁻ + CoCp(CO)(thf) → CoCp(thf)⁺ + CO + 2 e⁻", "eV": {"ωB97M-V": 6.68, "PBE0-D3(BJ)": 6.9, "r²SCAN-D4": 7.4, "B2GP-PLYP-D3(BJ)": 6.57}, "agreement": "They agree on its sign, and span 0.83 eV (12% of ωB97M-V's).", "of_which_eV": {"zero-point": -0.04, "spin–orbit": 0.0}, "dissociation_energy_of_CoCp(CO)(thf)⁺_into_these_in_ωB97M-V_eV": 0.91}, {"dissociative ionisation": "e⁻ + CoCp(CO)(thf) → CoCp(thf) + CO⁺ + 2 e⁻", "eV": {"ωB97M-V": 15.41, "PBE0-D3(BJ)": 15.47, "r²SCAN-D4": 15.68, "B2GP-PLYP-D3(BJ)": 14.76}, "agreement": "They agree on its sign, and span 0.92 eV (6% of ωB97M-V's).", "of_which_eV": {"zero-point": -0.08, "spin–orbit": 0.0}, "dissociation_energy_of_CoCp(CO)(thf)⁺_into_these_in_ωB97M-V_eV": 9.64}, {"dissociative attachment": "e⁻ + CoCp(CO)(thf) → CoCp(thf)⁻ (as loosely held pieces) + CO", "eV": {"ωB97M-V": 1.47, "PBE0-D3(BJ)": 1.63, "r²SCAN-D4": 1.99, "B2GP-PLYP-D3(BJ)": 1.04}, "agreement": "They agree on its sign, and span 0.95 eV (65% of ωB97M-V's).", "of_which_eV": {"zero-point": -0.15, "spin–orbit": 0.0}, "dissociation_energy_of_CoCp(CO)(thf)⁻_into_these_in_ωB97M-V_eV": 2.16}, {"ion pair": "e⁻ + CoCp(CO)(thf) → CoCp(thf)⁻ (as loosely held pieces) + CO⁺ + e⁻", "eV": {"ωB97M-V": 15.68, "PBE0-D3(BJ)": 15.61, "r²SCAN-D4": 15.82, "B2GP-PLYP-D3(BJ)": 15.06}, "agreement": "They agree on its sign, and span 0.76 eV (5% of ωB97M-V's).", "of_which_eV": {"zero-point": -0.15, "spin–orbit": 0.0}}]}, {"parts": [{"species": "CoCp(CO)", "name": "carbonyl(cyclopentadienyl)cobalt", "spins": {"CoCp(CO)": "triplet", "CoCp(CO)⁺": "quartet", "CoCp(CO)⁻": "doublet"}, "in_ωB97M-V_eV": {"adiabatic ionisation energy": 7.19, "adiabatic electron affinity": 0.83}}, {"species": "THF", "name": "tetrahydrofuran", "spins": {"THF": "singlet", "THF⁺": "doublet"}, "in_ωB97M-V_eV": {"adiabatic ionisation energy": 9.22}, "notes": ["No form of THF⁻ was found that holds its electron and lies less than 1 eV above THF, in ωB97X-D3(BJ) and without zero-point energy."]}], "thresholds": [{"bond dissociation energy at 0 K": "CoCp(CO)(thf) → CoCp(CO) + THF", "eV": {"ωB97M-V": 0.5, "PBE0-D3(BJ)": 0.44, "r²SCAN-D4": 0.47, "B2GP-PLYP-D3(BJ)": -0.18}, "agreement": "They disagree on its sign, and span 0.68 eV (136% of ωB97M-V's).", "of_which_eV": {"zero-point": -0.02, "spin–orbit": 0.0}}, {"dissociative ionisation": "e⁻ + CoCp(CO)(thf) → CoCp(CO)⁺ + THF + 2 e⁻", "eV": {"ωB97M-V": 7.69, "PBE0-D3(BJ)": 7.71, "r²SCAN-D4": 8.05, "B2GP-PLYP-D3(BJ)": 7.56}, "agreement": "They agree on its sign, and span 0.49 eV (6% of ωB97M-V's).", "of_which_eV": {"zero-point": -0.02, "spin–orbit": 0.0}, "dissociation_energy_of_CoCp(CO)(thf)⁺_into_these_in_ωB97M-V_eV": 1.92}, {"dissociative ionisation": "e⁻ + CoCp(CO)(thf) → CoCp(CO) + THF⁺ + 2 e⁻", "eV": {"ωB97M-V": 9.72, "PBE0-D3(BJ)": 9.49, "r²SCAN-D4": 9.39, "B2GP-PLYP-D3(BJ)": 9.14}, "agreement": "They agree on its sign, and span 0.58 eV (6% of ωB97M-V's).", "of_which_eV": {"zero-point": -0.12, "spin–orbit": 0.0}, "dissociation_energy_of_CoCp(CO)(thf)⁺_into_these_in_ωB97M-V_eV": 3.95}, {"dissociative attachment": "e⁻ + CoCp(CO)(thf) → CoCp(CO)⁻ + THF", "eV": {"ωB97M-V": -0.33, "PBE0-D3(BJ)": -0.38, "r²SCAN-D4": -0.59, "B2GP-PLYP-D3(BJ)": -0.54}, "agreement": "They agree on its sign, and span 0.26 eV (79% of ωB97M-V's).", "of_which_eV": {"zero-point": -0.09, "spin–orbit": -0.01}, "dissociation_energy_of_CoCp(CO)(thf)⁻_into_these_in_ωB97M-V_eV": 0.36}, {"ion pair": "e⁻ + CoCp(CO)(thf) → CoCp(CO)⁻ + THF⁺ + e⁻", "eV": {"ωB97M-V": 8.89, "PBE0-D3(BJ)": 8.68, "r²SCAN-D4": 8.32, "B2GP-PLYP-D3(BJ)": 8.79}, "agreement": "They agree on its sign, and span 0.57 eV (6% of ωB97M-V's).", "of_which_eV": {"zero-point": -0.18, "spin–orbit": -0.01}}]}], "notes": ["In ωB97M-V the lowest dissociative ionisation here is e⁻ + CoCp(CO)(thf) → CoCp(thf)⁺ + CO + 2 e⁻, at 6.68 eV. It's the lowest in the other methods too.", "In ωB97M-V the lowest dissociative attachment here is e⁻ + CoCp(CO)(thf) → CoCp(CO)⁻ + THF, at -0.33 eV. It's the lowest in the other methods too."]}, "structures": [{"species": "CoCp(CO)(thf)", "spin": "triplet", "⟨S²⟩_in_ωB97M-V": 2.05, "spins_relaxed": ["singlet", "triplet"], "electronic_energies_of_other_low_spins_over_this_one_eV": {"singlet": {"ωB97M-V": 0.34, "PBE0-D3(BJ)": 0.34, "r²SCAN-D4": 0.1, "B2GP-PLYP-D3(BJ)": -0.58, "note": "This is a mixture of spins (⟨S²⟩ is 0.40 in ωB97M-V), so the pure singlet's gap may differ much."}}, "in_ωB97X-D3(BJ)": {"parts": [{"part": "Co", "count": 1, "Hirshfeld_charge_e": 0.1, "Hirshfeld_spin": 1.87}, {"part": "Cp", "count": 1, "distances_Å": {"Co–C": [2.195, 2.212, 2.219, 2.268, 2.273]}, "Hirshfeld_charge_e": -0.22, "Hirshfeld_spin": 0.16}, {"part": "CO", "count": 1, "distances_Å": {"Co–C": 1.812}, "Hirshfeld_charge_e": -0.07, "Hirshfeld_spin": -0.08}, {"part": "thf", "count": 1, "distances_Å": {"Co–O": 2.171}, "Hirshfeld_charge_e": 0.19, "Hirshfeld_spin": 0.05}], "angles_degrees": {"C–Co–Cp": [129], "C–Co–O": [101], "Cp–Co–O": [129]}, "zero_point_energy_eV": 5.745, "atoms_Å": "Co 0.000 0.000 0.000; C 1.232 -1.122 1.455; C 1.060 -1.903 0.271; C 1.681 -1.206 -0.804; C 2.250 -0.008 -0.287; C 1.984 0.035 1.110; H 0.888 -1.387 2.455; H 0.567 -2.874 0.212; H 1.736 -1.539 -1.842; H 2.802 0.738 -0.859; H 2.281 0.831 1.794; C -0.453 1.748 0.155; O -0.558 2.880 0.306; C -3.856 -0.936 -2.047; C -2.919 -1.965 -2.684; C -1.812 -2.085 -1.640; O -1.760 -0.800 -0.989; C -2.867 0.025 -1.399; H -4.487 -1.412 -1.279; H -4.516 -0.436 -2.771; H -3.403 -2.930 -2.893; H -2.512 -1.576 -3.631; H -2.042 -2.849 -0.878; H -0.821 -2.298 -2.065; H -2.500 0.781 -2.115; H -3.256 0.540 -0.510"}}, {"species": "CoCp(CO)(thf)⁺", "spin": "doublet", "⟨S²⟩_in_ωB97M-V": 0.79, "spins_relaxed": ["doublet", "quartet"], "electronic_energies_of_other_low_spins_over_this_one_eV": {"quartet": {"ωB97M-V": 0.37, "PBE0-D3(BJ)": 0.4, "r²SCAN-D4": 0.91, "B2GP-PLYP-D3(BJ)": 0.45}}, "starts_relaxed": {"by the learned potential": 56, "by DFT": 5}, "in_ωB97X-D3(BJ)": {"parts": [{"part": "Co", "count": 1, "Hirshfeld_charge_e": 0.19, "Hirshfeld_spin": 0.96}, {"part": "Cp", "count": 1, "distances_Å": {"Co–C": [2.075, 2.082, 2.103, 2.129, 2.134]}, "Hirshfeld_charge_e": 0.29, "Hirshfeld_spin": 0.01}, {"part": "CO", "count": 1, "distances_Å": {"Co–C": 1.84}, "Hirshfeld_charge_e": 0.15, "Hirshfeld_spin": -0.01}, {"part": "thf", "count": 1, "distances_Å": {"Co–O": 1.926}, "Hirshfeld_charge_e": 0.37, "Hirshfeld_spin": 0.03}], "angles_degrees": {"C–Co–Cp": [124], "C–Co–O": [99], "Cp–Co–O": [137]}, "zero_point_energy_eV": 5.833, "atoms_Å": "Co 0.000 0.000 0.000; C 0.911 -1.107 1.574; C 0.993 -1.793 0.324; C 1.784 -1.012 -0.588; C 2.093 0.196 0.053; C 1.535 0.143 1.400; H 0.393 -1.452 2.468; H 0.583 -2.782 0.118; H 2.038 -1.282 -1.613; H 2.658 1.028 -0.367; H 1.621 0.930 2.150; C -0.360 1.804 0.049; O -0.495 2.922 0.113; C -3.850 -0.750 -1.596; C -3.023 -1.812 -2.326; C -1.793 -1.939 -1.442; O -1.608 -0.603 -0.873; C -2.788 0.229 -1.127; H -4.377 -1.189 -0.734; H -4.595 -0.265 -2.241; H -3.549 -2.771 -2.432; H -2.741 -1.464 -3.331; H -1.944 -2.637 -0.604; H -0.875 -2.201 -1.985; H -2.517 0.962 -1.904; H -3.038 0.748 -0.192"}}, {"species": "CoCp(CO)(thf)⁻", "spin": "doublet", "⟨S²⟩_in_ωB97M-V": 0.95, "spins_relaxed": ["doublet", "quartet"], "starts_relaxed": {"by the learned potential": 40, "by DFT": 3}, "in_ωB97X-D3(BJ)": {"parts": [{"part": "Co", "count": 1, "Hirshfeld_charge_e": -0.06, "Hirshfeld_spin": 1.33}, {"part": "Cp", "count": 1, "distances_Å": {"Co–C": [2.211, 2.246, 2.289, 2.351, 2.382]}, "Hirshfeld_charge_e": -0.46, "Hirshfeld_spin": 0.04}, {"part": "CO", "count": 1, "distances_Å": {"Co–C": 1.685}, "Hirshfeld_charge_e": -0.4, "Hirshfeld_spin": -0.35}, {"part": "thf", "count": 1, "distances_Å": {"Co–O": 4.442}, "Hirshfeld_charge_e": -0.09, "Hirshfeld_spin": -0.02}], "angles_degrees": {"C–Co–Cp": [173], "C–Co–O": [86], "Cp–Co–O": [88]}, "zero_point_energy_eV": 5.696, "atoms_Å": "Co 0.000 0.000 0.000; C 0.087 -0.656 2.191; C -0.105 -1.868 1.474; C 1.001 -2.041 0.600; C 1.886 -0.939 0.778; C 1.323 -0.079 1.770; H -0.589 -0.246 2.944; H -0.968 -2.532 1.555; H 1.141 -2.868 -0.099; H 2.838 -0.793 0.264; H 1.773 0.835 2.160; C -0.834 0.802 -1.224; O -1.432 1.348 -2.089; C -4.143 -0.573 -0.685; C -3.572 -1.493 -1.789; C -2.880 -2.612 -0.997; O -3.549 -2.658 0.264; C -3.746 -1.288 0.618; H -5.238 -0.485 -0.770; H -3.707 0.434 -0.734; H -4.380 -1.901 -2.418; H -2.862 -0.959 -2.435; H -2.965 -3.609 -1.458; H -1.814 -2.365 -0.846; H -2.804 -0.864 1.009; H -4.518 -1.254 1.403"}}], "notes_on_the_results": {"doubts": ["The double hybrid lies 0.66 eV outside the other functionals' range for e⁻ + CoCp(CO)(thf) → Co(CO)(thf)⁺ + Cp⁻ + e⁻ (and over 0.6 eV for 3 more thresholds). Either side may be wrong, as where one determinant describes a species badly.", "The methods disagree on the spin of CoCp(CO)(thf): the singlet is lower in B2GP-PLYP-D3(BJ), by up to 0.58 eV. The relaxed CoCp(CO)(thf) is taken as the triplet in every method.", "In the reference determinant of B2GP-PLYP-D3(BJ), CoCp(CO)(thf) is a mixture of spins (⟨S²⟩ is 2.51, against 2.00 for a pure triplet), which makes B2GP-PLYP-D3(BJ) less sure.", "In the reference determinant of B2GP-PLYP-D3(BJ), CoCp(CO)(thf)⁺ is a mixture of spins (⟨S²⟩ is 1.11, against 0.75 for a pure doublet), which makes B2GP-PLYP-D3(BJ) less sure.", "In ωB97M-V, CoCp(CO)(thf)⁻ is a mixture of spins (⟨S²⟩ is 0.95, against 0.75 for a pure doublet), and no energy is corrected for that.", "In the reference determinant of B2GP-PLYP-D3(BJ), Co(CO)(thf) is a mixture of spins (⟨S²⟩ is 1.59, against 0.75 for a pure doublet), which makes B2GP-PLYP-D3(BJ) less sure.", "In B2GP-PLYP-D3(BJ), Co(CO)(thf) slid away from the electronic state that it started in.", "In ωB97M-V, Co(CO)(thf)⁻ is a mixture of spins (⟨S²⟩ is 2.29, against 2.00 for a pure triplet), and no energy is corrected for that.", "The methods disagree on the spin of CoCp(CO)⁺: the doublet is lower in r²SCAN-D4, by up to 0.11 eV. The relaxed CoCp(CO)⁺ is taken as the quartet in every method.", "In ωB97M-V, CoCp(CO)⁻ is a mixture of spins (⟨S²⟩ is 0.94, against 0.75 for a pure doublet), and no energy is corrected for that.", "In ωB97M-V, CoCp(CO)(thf)⁺ at the neutral's structure is a mixture of spins (⟨S²⟩ is 0.92, against 0.75 for a pure doublet), and no energy is corrected for that.", "In the reference determinant of B2GP-PLYP-D3(BJ), CoCp(CO)(thf) at the anion's structure is a mixture of spins (⟨S²⟩ is 2.28, against 2.00 for a pure triplet), which makes B2GP-PLYP-D3(BJ) less sure."]}, "run_times": ["ωB97X-D3(BJ) relaxations of a neutral species, with its vibrations, and its single points in four functionals and with spin–orbit coupling, and its ions at that structure, its Hartree–Fock orbitals and its dipole in small fields, in PySCF, 2 runs (24 to 26 atoms): 3,323 to 5,486 s each on 16 vCPUs (AMD EPYC).", "search over the ions' shapes, conformers and spins, with the learned potential OrbMol-v2, 6 runs (10 to 26 atoms): 28 to 342 s each on 4 vCPUs (AMD EPYC).", "ωB97X-D3(BJ) relaxations of a cation, with its vibrations, and its single points in four functionals and with spin–orbit coupling, in PySCF, 2 runs (24 to 26 atoms): 2,727 to 3,955 s each on 16 vCPUs (Intel Xeon).", "ωB97X-D3(BJ) relaxations of an anion, with its vibrations, and its single points in four functionals and with spin–orbit coupling, in PySCF, 2 runs (24 to 26 atoms): 4,922 to 7,856 s each on 16 vCPUs (AMD EPYC).", "search over shapes, conformers and spins, with the learned potential OrbMol-v2 (16 atoms): 39 s on 4 vCPUs (AMD EPYC).", "ωB97X-D3(BJ) relaxations of a neutral species, with its vibrations, and its single points in four functionals and with spin–orbit coupling, and its ions at that structure, its Hartree–Fock orbitals and its dipole in small fields, in PySCF, 2 runs (13 to 16 atoms): 2,057 to 2,158 s each on 8 vCPUs (AMD EPYC).", "ωB97X-D3(BJ) relaxations of a cation, with its vibrations, and its single points in four functionals and with spin–orbit coupling, in PySCF, 2 runs (13 to 16 atoms): 1,116 to 1,132 s each on 8 vCPUs (AMD EPYC, Intel Xeon).", "ωB97X-D3(BJ) relaxations of an anion, with its vibrations, and its single points in four functionals and with spin–orbit coupling, in PySCF, 2 runs (13 to 16 atoms): 1,872 to 4,945 s each on 8 vCPUs (AMD EPYC).", "ωB97X-D3(BJ) relaxations of a neutral species, with its vibrations, and its single points in four functionals and with spin–orbit coupling, and its ions at that structure, its Hartree–Fock orbitals and its dipole in small fields, in PySCF, 3 runs (2 to 13 atoms): 21 to 519 s each on 4 vCPUs (AMD EPYC).", "ωB97X-D3(BJ) relaxations of a cation, with its vibrations, and its single points in four functionals and with spin–orbit coupling, in PySCF, 3 runs (2 to 13 atoms): 26 to 537 s each on 4 vCPUs (AMD EPYC).", "ωB97X-D3(BJ) relaxations of an anion, with its vibrations, and its single points in four functionals and with spin–orbit coupling, in PySCF (10 atoms): 441 s on 4 vCPUs (AMD EPYC).", "ωB97X-D3(BJ) relaxations of an anion, in PySCF, 2 runs (2 to 13 atoms): 14 to 40 s each on 4 vCPUs (AMD EPYC, Intel Xeon)."]}